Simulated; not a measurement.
{"reaction": "[Co(C₂H₃N₃)(H₂O)₅]²⁺ + C₂H₃N₃ ⇌ [Co(C₂H₃N₃)₂(H₂O)₄]²⁺ + H₂O", "what": "Binding of C₂H₃N₃, to give Co(II) with 2 × 1,2,4-triazole, at a net charge of +2", "ligand": {"name": "1,2,4-triazole", "as_a_neutral_molecule": "C₂H₃N₃", "SMILES_without_its_movable_protons,_and_with_its_donors_numbered": "c1[n:3]c[n-:1][n:2]1"}, "about": "An equilibrium in water at 25 °C and infinite dilution, of the sort that decides what wet etches, cleans and polishes dissolve and keep in solution. A complex here has one central atom, and is given in its lowest form found, with whatever number of bound waters that has. Ions and ligands are crossed to fill series, so many of these species would really precipitate, polymerise or react further, or form too slowly to be seen, and none of that is considered.", "series": ["Binding of C₂H₃N₃, to give M(II) with 2 × 1,2,4-triazole, at a net charge of +2", "Binding of L, with a charge of 0, to give Co(II) with 2 × L, at a net charge of +2", "Binding of C₂H₃N₃, to give Co(II) with n × 1,2,4-triazole, at a net charge of +2"], "method": {"solvent": "There are two models of the water, both inside a continuum. The fuller one gives each solute 12 explicit outer waters, beyond any that are bound to its centre. The other has no outer waters. The continuum has no hydrogen bonds, and hydrates small or highly charged ions too weakly, so without outer waters a reaction that neutralises charge is often too favourable by many powers of ten.", "structures": "The learned potential OrbMol-v2, with a cheap continuum and corrections from DFT, searched the number of bound waters, the donors, the protons' places, the shape and the conformation. The lowest forms were then relaxed in B3LYP-D4 by PySCF, in C-PCM water with SMD's radii, with def2-SVP on H to F, def2-TZVP on heavier atoms (less the main groups' f functions), and diffuse functions on N, chalcogens and halogens. They were ranked by their free energy in ωB97M-V, the main method, less 8 kJ/mol for each bound water, which is our estimate of its gain from outer waters. The lowest was given outer waters, as were any close second and any likely form with one or two more bound waters, which may last only among outer ones. The lowest of those was then taken, by that method and the potential's vibrations, or by DFT's own where those were in doubt. It's used in every method. The model with no outer waters uses the form from which that cluster was begun, which needn't be its own lowest. Except under its clusters, a species is described below as it is with no outer waters.", "outer_waters": "The learned potential searched about 250 arrangements of the outer waters on that form, and B3LYP-D4 relaxed the whole of the likeliest cluster in which the solute keeps its protons and ligands. Its vibrations are from one-sided differences of DFT's forces, less the potential's estimate of their anharmonic error. A solute X has the chemical potential of X(H₂O)₁₂, less that of (H₂O)₁₂ at a twelfth of the liquid's concentration. One minimum so stands for the liquid's many arrangements. Bound waters may come off as it relaxes, which leaves more than 12 outer ones, and those further ones are subtracted at water's own chemical potential. The solute's conformation isn't searched again among the waters, so it may keep an inner hydrogen bond that they would really open. A free ligand, or an ion with only water's ligands, usually has the mean of two or three independent searches. Any CCSD(T) value with outer waters is ωB97M-V's, plus what CCSD(T) changes in the reaction without them, in which each proton is for this counted as H₃O⁺ less H₂O. There is none if a species has another form among the waters.", "free_energies": "All methods share the terms for nuclear motion: a rigid rotor with B3LYP-D4's unscaled harmonic vibrations, from differences of its forces, with Grimme's free-rotor entropy for modes under about 100 cm⁻¹. Small imaginary wavenumbers, which waters' nearly free turns often give, count as real. The terms include the spin's multiplicity and the symmetry number, which for a complex and its clusters is that of its donors on the nearest ideal polyhedron, halved if it's chiral and its ligand isn't. A linear complex has the whole molecule's, if that is larger. Other forms, conformers and orbital degeneracy aren't counted. Solutes are at 1 mol/L, and water is the pure liquid.", "energies": "Final energies are single points by PySCF, in the def2-TZVPD basis with density fitting, in SMD's continuum of water at 25 °C, with SMD18's radii for Br and I and at least 2 Å for each metal. Elements past Kr have def2's scalar-relativistic core potentials, and there is no other relativity, no spin–orbit coupling and no counterpoise correction. The second continuum is C-PCM, with 1.2 times the van der Waals radii (1.32 Å for H, and at least 2.4 Å for metals) and no surface tensions. The values in a vacuum are on the same structures. There most ions with two or more negative charges don't bind their last electrons, which only the basis holds in. Open shells are unrestricted. Several fillings of the centre's open shell were tried where its levels lie close.", "water": "With outer waters, a water molecule's chemical potential is the step from (H₂O)₁₂ to (H₂O)₁₃, by the means of about 16 searches of each. Without them, it's that of one molecule in the continuum, at 55.34 mol/L.", "properties": "Charges, spins and Wiberg's bond orders are of ωB97M-V's orbitals in SMD, in intrinsic atomic orbitals that are built on the free atoms' Hartree–Fock orbitals. The frontier levels are that calculation's too, where the lowest empty one is often a diffuse state, and the dipole is about the centre of mass.", "tests": "Of 464 species that were searched again with twice the starts, 13 came out over 14 kJ/mol lower with outer waters, which is 2.5 powers of ten in a constant, and 13 as much higher. The largest fall was 25 kJ/mol. Of 925 searches of outer waters on ions that had several, 1 ended over 25 kJ/mol above their middle one, or the lower of two. Such a stray is left out, but wouldn't be noticed in a complex with a ligand, which nearly always has only one. In 189 reactions with no outer waters, ωB97M-V/def2-QZVPPD was 2.9 kJ/mol from the main method on average (4.2% of their free energies' mean size). In 189 reactions with no outer waters, ωB97M-V by Psi4 was 0.9 kJ/mol from the main method on average (1.3% of their free energies' mean size).", "runs": "The runs below include those on rival forms, whose warnings needn't apply to the forms that are used."}, "results": [{"model": "with 12 outer waters", "equation": "[Co(C₂H₃N₃)(H₂O)₅]²⁺ + C₂H₃N₃ ⇌ [Co(C₂H₃N₃)₂(H₂O)₄]²⁺ + H₂O", "known_error": "Against 553 binding constants that were measured, or follow from measured constants, ωB97M-V's values with 12 outer waters were 2.5 powers of ten off on average (50% of their mean size), with a mean error of +1.8. The other methods' average misses were: PBE0-D3(BJ) 3.3, r²SCAN-D4 2.9, CCSD(T) 2.5 (on 131). Between like-charged cases that differ only in the ion or the ligand, the 2741 changes were off by 67% of their measured mean size, and 92% of the 1754 of a power of ten or more had the right sign. Within one oxidation state, the 2708 changes were off by 67% of their measured mean size, and 92% of the 1736 of a power of ten or more had the right sign. The check of ωB97M-V, whose marks were 2 powers of ten, 50% and 85%, was missed. For the 270 with a ligand that we class, like this one, as binding by one donor, the mean error was +0.3, with a standard deviation of 1.9. For the 78 with this case's charges, the mean error was +2.4, with a standard deviation of 1.8. For the 52 with this ion, the mean error was +2.8, with a standard deviation of 2.4. Too few have this ligand to give an error for those.", "scatter": "Independent searches of one solute's outer waters scatter by about 6 kJ/mol, which here is a standard deviation of about 1.5 in the value.", "log₁₀ K of binding": {"ωB97M-V": 3.3, "PBE0-D3(BJ)": 3.7, "r²SCAN-D4": 3.6}, "agreement": "The 3 methods agree in sign, and span 0.4, or 12% of ωB97M-V's value. They share the structures and the model of the water, whose errors aren't in that spread."}, {"model": "with no outer waters", "equation": "[Co(C₂H₃N₃)(H₂O)₅]²⁺ + C₂H₃N₃ ⇌ [Co(C₂H₃N₃)₂(H₂O)₄]²⁺ + H₂O", "known_error": "Against 553 binding constants that were measured, or follow from measured constants, ωB97M-V's values with no outer waters were 9.3 powers of ten off on average (185% of their mean size), with a mean error of +9.3. The other methods' average misses were: PBE0-D3(BJ) 10.0, r²SCAN-D4 10.1, LC-ωPBE-D3(BJ) 10.4, CCSD(T) 9.1 (on 188). Between like-charged cases that differ only in the ion or the ligand, the 2741 changes were off by 121% of their measured mean size, and 93% of the 1754 of a power of ten or more had the right sign. Within one oxidation state, the 2708 changes were off by 120% of their measured mean size, and 93% of the 1736 of a power of ten or more had the right sign. The check of ωB97M-V, whose marks were 2 powers of ten, 50% and 85%, was missed. For the 270 with a ligand that we class, like this one, as binding by one donor, the mean error was +6.9, with a standard deviation of 5.1. For the 78 with this case's charges, the mean error was +4.3, with a standard deviation of 3.5. For the 52 with this ion, the mean error was +7.8, with a standard deviation of 5.1. Too few have this ligand to give an error for those.", "log₁₀ K of binding": {"ωB97M-V": -0.6, "PBE0-D3(BJ)": -0.1, "r²SCAN-D4": -0.4, "LC-ωPBE-D3(BJ)": 0.4}, "agreement": "The 4 methods differ in sign, and span 1.0. They share the structures and the model of the water, whose errors aren't in that spread.", "in_another_continuum": {"ωB97M-V in C-PCM": 1.9}}], "free_energy's_parts_kJ_per_mol": {"ωB97M-V energy in a vacuum": -114.2, "ωB97M-V SMD solvation": 94.0, "B3LYP-D4 nuclear motion, with spin and symmetry": 23.7, "total with no outer waters": 3.6, "ωB97M-V change to the model with outer waters": -22.4, "total with 12 outer waters": -18.8}, "species": [{"species": "[Co(C₂H₃N₃)(H₂O)₅]²⁺", "spin": "quartet", "spins_tried": ["quartet"], "ωB97M-V_⟨S²⟩": 3.755, "coordination_number": 6, "shape": "octahedral", "opposite_each_other": ["H₂O and H₂O", "H₂O and H₂O", "H₂O and ring N (like atom 3) of C₂H₃N₃"], "bonds_to_the_centre": [{"donor": "ring N (like atom 3) of C₂H₃N₃", "B3LYP-D4_lengths_Å": [2.088], "ωB97M-V_bond_orders": [0.22]}, {"donor": "H₂O", "B3LYP-D4_lengths_Å": [2.129, 2.135, 2.136, 2.14, 2.142], "ωB97M-V_bond_orders": [0.16, 0.15, 0.15, 0.15, 0.15]}], "ωB97M-V_charges_e": {"Co": 1.43, "C₂H₃N₃": 0.13, "H₂O, on average": 0.09}, "ωB97M-V_spin_on_the_centre": 2.79, "the_ligands'_movable_protons_are_on": {"ring N (like atom 1)": 1}, "most_positive_proton": {"on": "O", "ωB97M-V_charge_e": 0.434, "B3LYP-D4_bond_length_Å": 0.971}, "ωB97M-V_levels_eV": {"highest filled": -10.487, "lowest empty": 0.414}, "ωB97M-V_dipole_D": 9.71, "ωB97M-V_SMD_solvation_energy_kJ_per_mol": -867.8, "B3LYP-D4_zero_point_energy_kJ_per_mol": 483.6, "symmetry_number": 4, "searched": {"relaxations by the learned potential": 704, "constitutions ranked by DFT": 60, "forms that DFT began to relax": 21}, "other_forms": [{"form": "[Co(C₂H₃N₃)(H₂O)₅]²⁺", "spin": "quartet", "shape": "octahedral", "donors": {"ring N (like atom 1) of C₂H₃N₃": 1, "H₂O": 5}, "the_ligands'_movable_protons_are_on": {"ring N (like atom 3)": 1}, "free_energy_above_it_with_no_outer_waters_kJ_per_mol": {"ωB97M-V": 7.5, "PBE0-D3(BJ)": 6.1, "r²SCAN-D4": 5.8, "LC-ωPBE-D3(BJ)": 7.4}}, {"form": "[Co(C₂H₃N₃)(H₂O)₄]²⁺", "spin": "quartet", "shape": "trigonal bipyramidal", "donors": {"ring N (like atom 3) of C₂H₃N₃": 1, "H₂O": 4}, "the_ligands'_movable_protons_are_on": {"ring N (like atom 1)": 1}, "free_energy_above_it_with_no_outer_waters_kJ_per_mol": {"ωB97M-V": 26.8, "PBE0-D3(BJ)": 22.4, "r²SCAN-D4": 27.5, "LC-ωPBE-D3(BJ)": 21.0}}], "forms_compared_with_outer_waters": {"about": "Each is from its own search, and as DFT left it. Their free energies are by ωB97M-V and the learned potential's vibrations, and are unsure by about 10 kJ/mol. ", "forms": [{"form": "[Co(C₂H₃N₃)(H₂O)₅]²⁺", "spin": "quartet", "shape": "octahedral", "donors": {"ring N (like atom 3) of C₂H₃N₃": 1, "H₂O": 5}, "the_ligands'_movable_protons_are_on": {"ring N (like atom 1)": 1}, "free_energy_kJ_per_mol": 0}, {"form": "[Co(C₂H₃N₃)(H₂O)₅]²⁺", "spin": "quartet", "shape": "octahedral", "donors": {"ring N (like atom 1) of C₂H₃N₃": 1, "H₂O": 5}, "the_ligands'_movable_protons_are_on": {"ring N (like atom 3)": 1}, "free_energy_kJ_per_mol": 1}]}, "its_clusters_with_outer_waters": [{"hydrogen_bonds_given_to_the_outer_waters": 11, "hydrogen_bonds_taken_from_them": 5, "ωB97M-V_charge_on_them_e": 0.51, "B3LYP-D4_bonds_to_the_centre_Å": {"ring N (like atom 3) of C₂H₃N₃": [2.108], "H₂O": [2.141, 2.144, 2.16, 2.173, 2.173]}, "ωB97M-V_chemical_potential_less_that_with_no_outer_waters_kJ_per_mol": -9.5}]}, {"species": "C₂H₃N₃", "spin": "singlet", "the_ligands'_movable_protons_are_on": {"ring N (like atom 1)": 1}, "most_positive_proton": {"on": "N", "ωB97M-V_charge_e": 0.378, "B3LYP-D4_bond_length_Å": 1.02}, "ωB97M-V_most_negative_donor's_charge_e": -0.51, "ωB97M-V_levels_eV": {"highest filled": -10.079, "lowest empty": 1.347}, "ωB97M-V_dipole_D": 4.02, "ωB97M-V_SMD_solvation_energy_kJ_per_mol": -46.5, "B3LYP-D4_zero_point_energy_kJ_per_mol": 157.5, "symmetry_number": 1, "searched": {"relaxations by the learned potential": 132, "constitutions ranked by DFT": 2, "forms that DFT began to relax": 2}, "its_clusters_with_outer_waters": [{"hydrogen_bonds_given_to_the_outer_waters": 1, "hydrogen_bonds_taken_from_them": 3, "ωB97M-V_charge_on_them_e": -0.1, "ωB97M-V_chemical_potential_less_that_with_no_outer_waters_kJ_per_mol": 20.5}, {"hydrogen_bonds_given_to_the_outer_waters": 1, "hydrogen_bonds_taken_from_them": 3, "ωB97M-V_charge_on_them_e": -0.1, "ωB97M-V_chemical_potential_less_that_with_no_outer_waters_kJ_per_mol": 21.4}, {"hydrogen_bonds_given_to_the_outer_waters": 1, "hydrogen_bonds_taken_from_them": 2, "ωB97M-V_charge_on_them_e": -0.1, "ωB97M-V_chemical_potential_less_that_with_no_outer_waters_kJ_per_mol": 20.8}]}, {"species": "[Co(C₂H₃N₃)₂(H₂O)₄]²⁺", "spin": "quartet", "spins_tried": ["quartet"], "ωB97M-V_⟨S²⟩": 3.755, "coordination_number": 6, "shape": "octahedral", "opposite_each_other": ["H₂O and H₂O", "H₂O and ring N (like atom 1) of C₂H₃N₃", "H₂O and ring N (like atom 3) of C₂H₃N₃"], "bonds_to_the_centre": [{"donor": "ring N (like atom 3) of C₂H₃N₃", "B3LYP-D4_lengths_Å": [2.093], "ωB97M-V_bond_orders": [0.21]}, {"donor": "ring N (like atom 1) of C₂H₃N₃", "B3LYP-D4_lengths_Å": [2.101], "ωB97M-V_bond_orders": [0.21]}, {"donor": "H₂O", "B3LYP-D4_lengths_Å": [2.136, 2.152, 2.161, 2.188], "ωB97M-V_bond_orders": [0.15, 0.15, 0.14, 0.14]}], "ωB97M-V_charges_e": {"Co": 1.41, "C₂H₃N₃, on average": 0.15, "H₂O, on average": 0.07}, "ωB97M-V_spin_on_the_centre": 2.78, "the_ligands'_movable_protons_are_on": {"ring N (like atom 1)": 1, "ring N (like atom 3)": 1}, "most_positive_proton": {"on": "O", "ωB97M-V_charge_e": 0.434, "B3LYP-D4_bond_length_Å": 0.971}, "ωB97M-V_levels_eV": {"highest filled": -10.289, "lowest empty": 0.496}, "ωB97M-V_dipole_D": 10.8, "ωB97M-V_SMD_solvation_energy_kJ_per_mol": -789.4, "B3LYP-D4_zero_point_energy_kJ_per_mol": 584.6, "symmetry_number": 1, "searched": {"relaxations by the learned potential": 264, "constitutions ranked by DFT": 30, "forms that DFT began to relax": 9}, "other_forms": [{"form": "[Co(C₂H₃N₃)₂(H₂O)₄]²⁺", "spin": "quartet", "shape": "octahedral", "donors": {"ring N (like atom 1) of C₂H₃N₃": 2, "H₂O": 4}, "the_ligands'_movable_protons_are_on": {"ring N (like atom 3)": 2}, "free_energy_above_it_with_no_outer_waters_kJ_per_mol": {"ωB97M-V": 4.2, "PBE0-D3(BJ)": 2.6, "r²SCAN-D4": 1.8, "LC-ωPBE-D3(BJ)": 4.1}}, {"form": "[Co(C₂H₃N₃)₂(H₂O)₃]²⁺", "spin": "quartet", "shape": "trigonal bipyramidal", "donors": {"ring N (like atom 1) of C₂H₃N₃": 2, "H₂O": 3}, "the_ligands'_movable_protons_are_on": {"ring N (like atom 3)": 2}, "free_energy_above_it_with_no_outer_waters_kJ_per_mol": {"ωB97M-V": 21.4, "PBE0-D3(BJ)": 15.6, "r²SCAN-D4": 18.9, "LC-ωPBE-D3(BJ)": 15.7}}], "B3LYP-D4_harmonic_wavenumbers_cm⁻¹": "30 34 51 55 78 82 104 123 124 130 142 148 161 176 178 183 196 208 209 230 265 287 295 321 336 368 406 428 532 539 556 630 642 652 673 694 701 705 790 880 899 904 910 981 988 990 1017 1073 1084 1124 1148 1163 1197 1228 1292 1337 1346 1425 1442 1511 1546 1567 1576 1578 1582 1584 1596 3276 3285 3286 3292 3451 3580 3582 3752 3754 3755 3798 3828 3831 3832", "B3LYP-D4_atoms_Å": "Co 0.000 0.000 0.000; C 1.423 -0.812 2.633; N 0.647 0.058 1.989; C 0.400 1.037 2.910; N 0.980 0.810 4.072; N 1.621 -0.363 3.874; H 1.840 -1.736 2.238; H -0.210 1.915 2.708; C -0.369 4.122 -0.331; N 0.932 4.079 -0.725; C 1.287 2.773 -0.722; N 0.250 2.058 -0.343; N -0.798 2.906 -0.094; H -0.947 5.039 -0.233; H 2.270 2.392 -0.989; O -0.672 -0.155 -2.048; O -0.455 -2.090 0.236; O -2.004 0.581 0.659; O 1.939 -0.558 -0.701; H 2.169 -0.798 4.618; H 1.524 4.872 -0.978; H -1.379 0.461 -2.301; H -0.970 -1.028 -2.351; H -0.646 -2.587 -0.575; H -1.194 -2.282 0.836; H -2.719 0.205 0.122; H -1.997 1.546 0.459; H 2.035 -0.558 -1.667; H 2.245 -1.433 -0.411", "forms_compared_with_outer_waters": {"about": "Each is from its own search, and as DFT left it. Their free energies are by ωB97M-V and the learned potential's vibrations, and are unsure by about 10 kJ/mol. ", "forms": [{"form": "[Co(C₂H₃N₃)₂(H₂O)₄]²⁺", "spin": "quartet", "shape": "octahedral", "donors": {"ring N (like atom 3) of C₂H₃N₃": 1, "ring N (like atom 1) of C₂H₃N₃": 1, "H₂O": 4}, "the_ligands'_movable_protons_are_on": {"ring N (like atom 1)": 1, "ring N (like atom 3)": 1}, "free_energy_kJ_per_mol": 0}, {"form": "[Co(C₂H₃N₃)₂(H₂O)₄]²⁺", "spin": "quartet", "shape": "octahedral", "donors": {"ring N (like atom 1) of C₂H₃N₃": 2, "H₂O": 4}, "the_ligands'_movable_protons_are_on": {"ring N (like atom 3)": 2}, "free_energy_kJ_per_mol": 16}]}, "its_clusters_with_outer_waters": [{"hydrogen_bonds_given_to_the_outer_waters": 9, "hydrogen_bonds_taken_from_them": 4, "ωB97M-V_charge_on_them_e": 0.42, "B3LYP-D4_bonds_to_the_centre_Å": {"ring N (like atom 3) of C₂H₃N₃": [2.106], "ring N (like atom 1) of C₂H₃N₃": [2.108], "H₂O": [2.134, 2.157, 2.187, 2.194]}, "ωB97M-V_chemical_potential_less_that_with_no_outer_waters_kJ_per_mol": -20.1}], "the_first_cluster's_B3LYP-D4_atoms_Å": "Co 0.000 0.000 0.000; C 1.563 -0.585 2.639; N 0.726 0.205 1.966; C 0.405 1.185 2.857; N 0.996 1.034 4.028; N 1.725 -0.094 3.869; H 2.048 -1.486 2.269; H -0.268 2.009 2.629; C -0.728 4.080 -0.661; N 0.616 4.107 -0.845; C 1.030 2.827 -0.707; N -0.010 2.059 -0.451; N -1.127 2.851 -0.420; H -1.370 4.958 -0.714; H 2.061 2.495 -0.792; O -0.697 -0.382 -2.006; O -0.258 -2.152 0.342; O -1.965 0.264 0.923; O 2.000 -0.279 -0.687; H 2.314 -0.471 4.642; H 1.209 4.941 -1.056; H -1.459 0.115 -2.399; H -0.936 -1.337 -2.105; H -0.778 -2.566 -0.391; H -0.781 -2.280 1.166; H -2.789 -0.043 0.445; H -2.122 1.198 1.132; H 2.064 -0.168 -1.665; H 2.303 -1.197 -0.486; O 1.628 0.181 -3.365; H 1.867 -0.517 -3.993; H 0.716 -0.042 -3.062; O 2.142 6.360 -1.410; H 2.653 6.291 -2.232; H 2.802 6.567 -0.729; O -1.540 -2.961 -1.908; H -2.451 -2.709 -2.184; H -1.209 -3.632 -2.550; O -1.906 -1.924 2.562; H -1.543 -1.880 3.459; H -1.913 -0.999 2.224; O -2.880 0.714 -3.185; H -2.800 1.205 -4.016; H -3.280 1.336 -2.519; O -3.914 -1.743 -2.575; H -4.661 -2.057 -3.107; H -3.621 -0.892 -2.982; O -4.274 -0.530 -0.109; H -4.219 -1.037 -0.951; H -4.499 -1.188 0.593; O -3.798 2.157 -1.108; H -2.899 2.365 -0.753; H -4.095 1.370 -0.612; O 3.281 -1.052 5.985; H 4.234 -1.058 5.802; H 3.077 -1.964 6.246; O 2.392 -2.871 0.129; H 2.516 -3.537 -0.564; H 1.418 -2.812 0.260; O -4.602 -2.303 1.984; H -3.661 -2.287 2.275; H -4.767 -3.219 1.715; O -0.485 -4.828 -3.626; H -1.038 -5.617 -3.740; H -0.353 -4.494 -4.528"}], "run_times": ["a search by a learned potential (OrbMol-v2, with a cheap continuum), with single points by B3LYP-D4 in C-PCM water in PySCF, 4 runs (3 to 27 atoms): 18 to 657 s each on 8 vCPUs (AMD EPYC, Intel Xeon).", "relaxation of the likeliest forms by B3LYP-D4 in C-PCM water, in PySCF, 6 runs (24 to 29 atoms): 363 to 4,804 s each on 16 vCPUs (AMD EPYC, Intel Xeon).", "a search by a learned potential (OrbMol-v2, with a cheap continuum), with single points and forces by B3LYP-D4 in C-PCM water in PySCF, 2 runs (27 atoms): 1,132 to 1,164 s each on 8 vCPUs (AMD EPYC).", "relaxation of the likeliest forms by B3LYP-D4 in C-PCM water, in PySCF, 2 runs (3 to 8 atoms): 17 to 44 s each on 4 vCPUs (AMD EPYC).", "vibrations by B3LYP-D4 in C-PCM water, in PySCF, 2 runs (3 to 8 atoms): 5 to 62 s each on 4 vCPUs (AMD EPYC).", "def2-TZVPD single points in PySCF, in four functionals in SMD water, and in ωB97M-V also in C-PCM and a vacuum, 7 runs (3 to 27 atoms): 11 to 1,248 s each on 4 vCPUs (AMD EPYC, Intel Xeon).", "vibrations by B3LYP-D4 in C-PCM water, in PySCF, 5 runs (21 to 26 atoms): 670 to 1,587 s each on 16 vCPUs (AMD EPYC, Intel Xeon).", "a search of outer waters by a learned potential (OrbMol-v2, with a cheap continuum), 7 runs (44 to 65 atoms): 694 to 1,861 s each on 32 vCPUs (AMD EPYC, Intel Xeon).", "relaxation with outer waters by B3LYP-D4 in C-PCM water, in PySCF, 4 runs (60 to 65 atoms): 1,500 to 3,743 s each on 32 vCPUs (AMD EPYC, Intel Xeon).", "def2-TZVPD single points in PySCF, in three functionals in SMD water, 4 runs (60 to 65 atoms): 1,232 to 1,928 s each on 32 vCPUs (AMD EPYC, Intel Xeon).", "vibrations with outer waters by B3LYP-D4 in C-PCM water, in PySCF, 13 runs (44 to 65 atoms): 1,163 to 4,436 s each on 32 vCPUs (AMD EPYC, Intel Xeon).", "relaxation with outer waters by B3LYP-D4 in C-PCM water, in PySCF, 3 runs (44 atoms): 395 to 571 s each on 16 vCPUs (AMD EPYC).", "def2-TZVPD single points in PySCF, in three functionals in SMD water, 3 runs (44 atoms): 509 to 604 s each on 16 vCPUs (AMD EPYC).", "a search by a learned potential (OrbMol-v2, with a cheap continuum), with single points and forces by B3LYP-D4 in C-PCM water in PySCF (32 atoms): 1,836 s on 16 vCPUs (Intel Xeon).", "def2-TZVPD single points in PySCF, in four functionals in SMD water, and in ωB97M-V also in C-PCM and a vacuum, 5 runs (26 to 29 atoms): 1,044 to 1,387 s each on 8 vCPUs (AMD EPYC, Intel Xeon).", "vibrations by B3LYP-D4 in C-PCM water, in PySCF, 2 runs (29 atoms): 1,078 to 1,176 s each on 32 vCPUs (AMD EPYC)."]}